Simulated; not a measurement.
{"material": "amorphous Zr₀.₉Al₀.₁O₁.₆₇N₀.₁₉ on GaN", "family": "amorphous insulators on GaN and silicon carbide", "design": {"channel": "GaN", "host": "Zr", "guest": "Al", "share": 0.1, "nitrogen": 0.1}, "what": "one cell of amorphous Zr₀.₉Al₀.₁O₁.₆₇N₀.₁₉", "formula": "Al4Zr32N6O61", "method": "Quenched from the melt with the learned potential PET-MAD, which also gave the vibrations, and relaxed with its cell in r²SCAN (our DFT code). The gap with vibrations is from one snapshot, so its difference from the gap at rest is noisy. A gap is at Γ. It passes over one filled level for every 20 anions, and up to as many empty ones that are spread over fewer than ten atoms. The optical permittivity is from r²SCAN in VASP.", "check_against_measurements": {"summary": "Barriers for holes were compared with 18 photoemission values from three groups, mostly of simple oxides on GaN. A change of insulator within one group's values was 0.63 eV off, against 1.03 eV for predicting no change, but among the metal oxides alone it was hardly better than predicting no change. Barriers for electrons failed the same check (1.6 eV off, no better than no change), and oxynitrides, the interface's own dipole and the other properties are unchecked.", "properties": {"barrier for holes": {"bar": "missed, with an error in a change of 0.63 eV, where 0.5 was allowed and predicting no change gives 1.03", "least_change_taken_as_resolved": "0.65 eV"}}, "failed": {"barrier for electrons": "an error in a change of 1.63 eV, against a bar of 0.50 and 1.60 for predicting no change"}}, "known_limit": "Against 12 measured cases on GaN and SiC, ten of this method's conduction edges were within about 0.8 eV, as often high as low. MgO's was about 3 eV too low, and that of an oxide of Al and Ti 1.5 eV too high. So a change in the barrier for electrons between insulators was no better than predicting none.", "caveats": ["By our own rule, a cell is partly crystallised if its cations' strongest Bragg peak is over half a perfect crystal's. Glassy ones have 0.15 to 0.4 of it, and some lie between.", "The hybrid's gaps of these glasses can miss those of real films by about 2 eV either way. Silica's is 9.9 eV against a measured 8.9 (Afanas'ev and Stesmans, 2000), and MgO's barriers on GaN are 2.3 eV for holes and 0.1 for electrons, against a measured 1.2 and 2.8 (Supardan and colleagues, 2019)."], "quench_ps": 13.8, "partly_crystallised": false, "density_g_cm3": 5.028, "optical_permittivity_zz": 4.558, "gap_ev": {"r2scan": 3.611, "hse06": 4.527, "dielectric_dependent_pbe0": 5.027, "dielectric_dependent_pbe0_with_vibrations": 5.121}, "cations": {"Al": {"anions_around": 4.5, "median_bond_angstrom": 1.812}, "Zr": {"anions_around": 6.25, "median_bond_angstrom": 2.126}}, "largest_force_left_ev_angstrom": 0.036, "structure_from_learned_potential": {"lattice_angstrom": [[11.069, 0.0, 0.0], [0.0, 11.069, 0.0], [0.0, 0.0, 11.069]], "sites_fractional": [["O", 0.3156, 0.1798, 0.794], ["Zr", 0.4363, 0.1253, 0.6618], ["Zr", 0.7133, 0.1048, 0.6747], ["O", 0.7971, 0.7688, 0.073], ["Zr", 0.5676, 0.8073, 0.6489], ["O", 0.8007, 0.3085, 0.3051], ["O", 0.8898, 0.6387, 0.4346], ["Zr", 0.8305, 0.384, 0.8342], ["O", 0.0421, 0.0173, 0.758], ["O", 0.1687, 0.3124, 0.6406], ["Zr", 0.2882, 0.8803, 0.1541], ["O", 0.2882, 0.3747, 0.3879], ["O", 0.1631, 0.6259, 0.468], ["O", 0.9312, 0.8633, 0.8799], ["Zr", 0.3197, 0.3758, 0.7584], ["Zr", 0.3246, 0.5954, 0.1005], ["O", 0.7418, 0.5454, 0.8225], ["N", 0.2783, 0.2838, 0.1032], ["Zr", 0.169, 0.0006, 0.4601], ["O", 0.4173, 0.7599, 0.0913], ["O", 0.9249, 0.3838, 0.9817], ["Zr", 0.1363, 0.5863, 0.8926], ["O", 0.5663, 0.8744, 0.4781], ["O", 0.3149, 0.6111, 0.9209], ["O", 0.4413, 0.6787, 0.5323], ["O", 0.2594, 0.0536, 0.1482], ["O", 0.2515, 0.5295, 0.6658], ["O", 0.4612, 0.1573, 0.0093], ["O", 0.4053, 0.8764, 0.299], ["O", 0.7196, 0.4281, 0.5981], ["Zr", 0.2807, 0.7085, 0.6428], ["Zr", 0.5679, 0.4727, 0.2465], ["Zr", 0.6334, 0.1532, 0.9493], ["N", 0.0114, 0.3615, 0.463], ["O", 0.9931, 0.2952, 0.1772], ["O", 0.9773, 0.882, 0.4893], ["O", 0.4914, 0.497, 0.7322], ["Zr", 0.787, 0.6607, 0.261], ["O", 0.1467, 0.1474, 0.3323], ["Zr", 0.7832, 0.7136, 0.887], ["O", 0.7606, 0.0533, 0.8571], ["O", 0.5439, 0.383, 0.4126], ["O", 0.5889, 0.2014, 0.7713], ["O", 0.9648, 0.7259, 0.2341], ["O", 0.0259, 0.1071, 0.52], ["Zr", 0.9978, 0.2671, 0.6248], ["Al", 0.8871, 0.0191, 0.496], ["O", 0.6225, 0.0477, 0.2786], ["Zr", 0.2845, 0.1119, 0.9647], ["Zr", 0.6933, 0.1844, 0.3781], ["Zr", 0.0065, 0.8514, 0.6972], ["O", 0.4681, 0.4794, 0.082], ["Zr", 0.4742, 0.0198, 0.4014], ["Zr", 0.1105, 0.3366, 0.0406], ["N", 0.6835, 0.3425, 0.951], ["Zr", 0.9864, 0.7956, 0.0613], ["O", 0.9451, 0.4478, 0.6948], ["O", 0.8159, 0.9583, 0.6268], ["Zr", 0.5658, 0.4907, 0.9029], ["Zr", 0.9749, 0.2276, 0.3433], ["O", 0.6394, 0.5971, 0.3787], ["N", 0.3324, 0.0401, 0.5277], ["O", 0.9691, 0.6466, 0.9508], ["O", 0.1729, 0.8422, 0.5762], ["Zr", 0.5651, 0.5035, 0.5649], ["Zr", 0.4981, 0.8242, 0.9353], ["O", 0.1369, 0.7284, 0.7692], ["O", 0.5525, 0.9874, 0.7002], ["Al", 0.2676, 0.1876, 0.238], ["O", 0.8511, 0.0627, 0.3426], ["Zr", 0.1738, 0.4421, 0.5012], ["Zr", 0.7948, 0.3386, 0.1184], ["O", 0.4009, 0.1781, 0.3241], ["Al", 0.4417, 0.311, 0.0658], ["Zr", 0.8372, 0.572, 0.5985], ["Zr", 0.0514, 0.7456, 0.3953], ["O", 0.8148, 0.1796, 0.531], ["O", 0.5747, 0.3031, 0.1764], ["O", 0.1595, 0.407, 0.8668], ["O", 0.8856, 0.7094, 0.7093], ["Zr", 0.7372, 0.959, 0.1533], ["O", 0.4204, 0.6013, 0.2716], ["O", 0.096, 0.1599, 0.9619], ["Zr", 0.9398, 0.0536, 0.9033], ["O", 0.423, 0.3645, 0.9068], ["N", 0.5714, 0.1421, 0.5143], ["O", 0.6086, 0.9501, 0.026], ["O", 0.5911, 0.6634, 0.958], ["Al", 0.4157, 0.2913, 0.4383], ["O", 0.9256, 0.9711, 0.082], ["O", 0.1696, 0.7621, 0.0822], ["O", 0.1634, 0.8756, 0.3176], ["O", 0.6575, 0.8175, 0.8118], ["O", 0.6717, 0.8042, 0.2641], ["O", 0.3395, 0.9371, 0.9629], ["O", 0.4158, 0.7831, 0.7529], ["Zr", 0.5149, 0.7376, 0.3591], ["O", 0.4084, 0.3112, 0.5998], ["O", 0.8783, 0.2179, 0.7653], ["O", 0.7625, 0.1461, 0.0877], ["O", 0.6686, 0.6559, 0.6081], ["O", 0.1578, 0.5194, 0.078], ["N", 0.7351, 0.5133, 0.1684]]}, "structure_after_r2scan": {"lattice_angstrom": [[10.798, 0.002, -0.038], [0.002, 11.455, 0.124], [-0.038, 0.124, 10.915]], "sites_fractional": [["O", 0.3186, 0.1786, 0.7998], ["Zr", 0.4349, 0.1256, 0.6647], ["Zr", 0.7184, 0.1234, 0.6502], ["O", 0.7959, 0.7696, 0.0848], ["Zr", 0.6293, 0.8443, 0.6592], ["O", 0.7904, 0.3057, 0.2965], ["O", 0.8646, 0.6631, 0.4437], ["Zr", 0.8194, 0.3869, 0.8078], ["O", 0.0339, 0.0401, 0.7357], ["O", 0.1762, 0.3056, 0.6471], ["Zr", 0.2962, 0.8798, 0.1508], ["O", 0.2728, 0.39, 0.4034], ["O", 0.1186, 0.6146, 0.4722], ["O", 0.0214, 0.8817, 0.8992], ["Zr", 0.3224, 0.3748, 0.7587], ["Zr", 0.3126, 0.6077, 0.0739], ["O", 0.7397, 0.5496, 0.8219], ["N", 0.2814, 0.2779, 0.108], ["Zr", 0.166, 0.9874, 0.4564], ["O", 0.4179, 0.766, 0.0762], ["O", 0.9294, 0.3835, 0.9583], ["Zr", 0.1021, 0.5562, 0.8591], ["O", 0.5422, 0.8656, 0.4934], ["O", 0.3103, 0.6069, 0.8924], ["O", 0.4212, 0.6467, 0.5274], ["O", 0.2788, 0.0508, 0.1604], ["O", 0.2366, 0.5231, 0.6754], ["O", 0.4742, 0.1663, 0.0115], ["O", 0.4026, 0.877, 0.3025], ["O", 0.735, 0.4521, 0.6121], ["Zr", 0.3093, 0.6982, 0.6795], ["Zr", 0.5577, 0.4837, 0.2432], ["Zr", 0.6479, 0.1465, 0.9425], ["N", 0.0021, 0.3314, 0.4849], ["O", 0.9881, 0.3052, 0.1801], ["O", 0.9924, 0.8753, 0.5183], ["O", 0.4867, 0.5013, 0.7292], ["Zr", 0.7773, 0.664, 0.2603], ["O", 0.1457, 0.1439, 0.3347], ["Zr", 0.774, 0.6994, 0.9088], ["O", 0.7908, 0.0719, 0.8427], ["O", 0.5409, 0.3845, 0.4145], ["O", 0.6047, 0.21, 0.7594], ["O", 0.967, 0.6967, 0.2322], ["O", 0.0085, 0.0855, 0.4982], ["Zr", 0.0326, 0.2055, 0.6349], ["Al", 0.8699, 0.9859, 0.471], ["O", 0.6184, 0.0541, 0.2767], ["Zr", 0.2948, 0.1177, 0.9738], ["Zr", 0.6429, 0.2136, 0.3479], ["Zr", 0.0415, 0.8519, 0.7106], ["O", 0.4585, 0.4814, 0.0781], ["Zr", 0.4752, 0.0133, 0.41], ["Zr", 0.1117, 0.3376, 0.0456], ["N", 0.6844, 0.3489, 0.9408], ["Zr", 0.9944, 0.7884, 0.0664], ["O", 0.9654, 0.5048, 0.7271], ["O", 0.771, 0.9542, 0.5989], ["Zr", 0.5612, 0.496, 0.9031], ["Zr", 0.9604, 0.2253, 0.3545], ["O", 0.6264, 0.596, 0.382], ["N", 0.3286, 0.0461, 0.5273], ["O", 0.9613, 0.6544, 0.9522], ["O", 0.2075, 0.8397, 0.6015], ["Zr", 0.5672, 0.5144, 0.5635], ["Zr", 0.5081, 0.8415, 0.931], ["O", 0.1391, 0.712, 0.7735], ["O", 0.5554, 0.9985, 0.7278], ["Al", 0.2723, 0.1814, 0.2437], ["O", 0.8511, 0.9334, 0.3235], ["Zr", 0.1484, 0.4432, 0.5169], ["Zr", 0.7988, 0.3465, 0.1065], ["O", 0.4094, 0.1926, 0.3354], ["Al", 0.4446, 0.3137, 0.0655], ["Zr", 0.839, 0.6047, 0.6187], ["Zr", 0.035, 0.7441, 0.3945], ["O", 0.8019, 0.1384, 0.4513], ["O", 0.5714, 0.3122, 0.1825], ["O", 0.1657, 0.387, 0.8677], ["O", 0.8828, 0.7455, 0.7222], ["Zr", 0.7382, 0.9439, 0.1743], ["O", 0.4111, 0.6114, 0.2575], ["O", 0.0983, 0.1576, 0.9691], ["Zr", 0.957, 0.0472, 0.9222], ["O", 0.43, 0.3628, 0.9063], ["N", 0.5717, 0.1385, 0.5174], ["O", 0.6141, 0.9652, 0.0219], ["O", 0.589, 0.6668, 0.9544], ["Al", 0.3996, 0.3056, 0.4452], ["O", 0.9184, 0.9589, 0.0846], ["O", 0.1779, 0.7528, 0.0989], ["O", 0.1554, 0.8705, 0.319], ["O", 0.6861, 0.835, 0.8379], ["O", 0.6474, 0.7954, 0.262], ["O", 0.3419, 0.9472, 0.9615], ["O", 0.4522, 0.7869, 0.7544], ["Zr", 0.4942, 0.7304, 0.3702], ["O", 0.4126, 0.306, 0.6056], ["O", 0.8664, 0.2447, 0.7028], ["O", 0.774, 0.162, 0.08], ["O", 0.6606, 0.6705, 0.6145], ["O", 0.1504, 0.5162, 0.0565], ["N", 0.7284, 0.5191, 0.1652]]}, "run_times": ["r²SCAN and HSE06 on the channel's crystal in our DFT code (4 atoms): 11 s on 16 vCPUs (Intel Xeon).", "melt, quench and vibrations of the glass with PET-MAD, 6 runs (103 atoms): 1,138 to 2,050 s each on 4 vCPUs (AMD EPYC, Intel Xeon).", "r²SCAN relaxation of the glass in our DFT code, 6 runs (103 atoms): 181 to 484 s each on 16 vCPUs (AMD EPYC, Intel Xeon).", "levels of the glass in our DFT code, once with HSE06 and twice with dielectric-dependent PBE0, 6 runs (103 atoms): 314 to 489 s each on 16 vCPUs (Intel Xeon).", "melt and quench of the insulator on the channel with PET-MAD, 10 runs (285 atoms): 748 to 1,606 s each on 16 vCPUs (AMD EPYC, Intel Xeon).", "r²SCAN relaxation of the stack in our DFT code, 10 runs (375 atoms): 506 to 958 s each on 16 vCPUs (Intel Xeon)."]}